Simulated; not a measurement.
{"formula": "SrPdZn6", "space_group": "P4/mmm", "property": "plasma frequency and Fermi velocity", "method": {"name": "r²SCAN", "program": "The DFT code and BoltzTraP2 26.3.1", "known_error": "In our tests on 28 metals, its plasma frequencies missed the measured ones by 13% in the median and were mostly too high, most of all in the magnets Fe and FeSn, at 1.7 and 2.6 times the measured."}, "notes": ["BoltzTraP2 interpolated the bands from 858 irreducible k-points. The sums over the Fermi surface are at 300 K, without spin–orbit coupling. The plasma frequency is Drude's, unscreened. All electrons are taken to have one mean free path λ, which isn't calculated. Correlations that make electrons heavier are left out."], "structure": {"cell": {"a": 4.363, "c": 7.917}, "sites": [["Sr", "1a", 0, 0, 0], ["Pd", "1b", 0, 0, 0.5], ["Zn", "2h", 0.5, 0.5, 0.1593], ["Zn", "4i", 0, 0.5, 0.3313]], "relaxed_in": "r²SCAN", "starting_structure": "a calculated one from the Alexandria database"}, "values": {"plasma_frequency_eV": 6.13, "rms_fermi_velocity_1e5_m_per_s": 7.77, "resistivity_times_mean_free_path_1e-16_ohm_m2": 10.9, "lowest_plasma_frequency_eV": 5.52, "highest_plasma_frequency_eV": 6.41, "resistivity_times_mean_free_path_along_best_axis_1e-16_ohm_m2": 9.78, "resistivity_times_mean_free_path_along_worst_axis_1e-16_ohm_m2": 13.9}, "ground_state": {"method": "r²SCAN", "program": "dft", "energy_above_hull_meV_per_atom": 117, "magnetic_order": "none"}, "notes_on_the_results": {"notes": ["The plasma frequency is 6.41 eV in the ab plane and 5.52 along c, with a root mean square of 6.13. On their own k-mesh, these sums have 0.45 states per eV and atom at the Fermi level.", "The resistivity times λ is 9.78 × 10⁻¹⁶ Ω m² in the ab plane and 13.9 along c, with a harmonic mean of 10.9."]}, "run_times": {"this_property": ["r²SCAN single point with band energies, 2 runs (8 atoms, 294 k-points): 29 s (bands at 60 k-points) and 32 s (bands at 147 k-points) on 4 vCPUs (Intel Xeon).", "r²SCAN single point with band energies, 5 runs (8 atoms, 294 k-points): from 8 s (bands at 324 k-points) to 17 s (bands at 320 k-points) on 16 vCPUs, summing to 58 s.", "BoltzTraP2, band interpolation and Boltzmann transport, 4 runs (8 atoms, 8 bands): from 13 s (147 irreducible k-points) to 20 s (858 irreducible k-points) on 4 vCPUs (Intel Xeon), summing to 64 s.", "Together these used 24 vCPU-minutes."]}}